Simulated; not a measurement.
{"formula": "La6PtAu2N", "space_group": "P2_1/c", "property": "electric field gradients and quadrupole couplings", "method": {"name": "r²SCAN", "program": "dft", "known_error": "These runs use the DFT code's usual PAW data, as the ground state did."}, "notes": ["The gradients are for atoms at rest. Vzz is the tensor's principal value of largest size. A coupling is the size of eQVzz/h, for the isotope's tabulated quadrupole moment Q (Stone, IAEA, INDC(NDS)-0833, 2021). A site's number counts its element's sites in the structure's order.", "Spin–orbit coupling is left out, which can move the gradients at and beside Pt and Au. In our tests it moved some heavy elements' by next to nothing, and Bi's in Bi₂Se₃ by over half.", "At La1, La2, La3 and N, a coarser mesh of k-points may change the gradient by up to a quarter, or by 0.04 × 10²¹ V/m² where it is small.", "The gradients are those of the magnetic state, whose order, uneven filling of the orbitals or slight distortion can give a site a gradient or an asymmetry that the structure's symmetry forbids. Where it makes a site's atoms differ, the largest is given. An NQR line leaves out the hyperfine field of that order, which would split it."], "caution": "Some of these results are doubtful; see the notes after them.", "values": {"sites": {"La1": {"Vzz_1e21_V_per_m2": -13.1, "asymmetry": 0.83, "isotope": "139La", "quadrupole_coupling_size_MHz": 65.1, "highest_NQR_line_MHz": 12.9}, "La2": {"Vzz_1e21_V_per_m2": -14.0, "asymmetry": 0.1, "isotope": "139La", "quadrupole_coupling_size_MHz": 69.9, "highest_NQR_line_MHz": 15.0}, "La3": {"Vzz_1e21_V_per_m2": -15.7, "asymmetry": 0.45, "isotope": "139La", "quadrupole_coupling_size_MHz": 78.0, "highest_NQR_line_MHz": 16.4}, "Pt": {"Vzz_1e21_V_per_m2": null}, "Au": {"Vzz_1e21_V_per_m2": -15.2, "asymmetry": 0.96, "Vzz_axis": "at 32° to its shortest bond (to La)", "isotope": "197Au", "quadrupole_coupling_size_MHz": 202, "highest_NQR_line_MHz": 115}, "N": {"Vzz_1e21_V_per_m2": 0.99, "asymmetry": 0.17, "isotope": "14N", "quadrupole_coupling_size_MHz": 0.491, "highest_NQR_line_MHz": 0.389}}}, "structure": {"cell": {"a": 6.975, "b": 7.657, "c": 12.547, "beta": 121.91}, "sites": [["La", "4e", 0.1366, 0.0327, 0.2682], ["La", "4e", 0.2588, 0.6726, 0.0633], ["La", "4e", 0.3922, 0.2103, 0.0592], ["Pt", "2a", 0, 0, 0], ["Au", "4e", 0.3166, 0.0956, 0.7652], ["N", "2d", 0.5, 0, 0.5]], "relaxed_in": "r²SCAN", "starting_structure": "a calculated one from the Alexandria database"}, "ground_state": {"method": "r²SCAN", "program": "dft", "energy_above_hull_meV_per_atom": 54, "magnetic_order": "ferromagnetic", "kind_of_order_is_decided_in_this_method": false}, "notes_on_the_results": {"notes": ["In 10²¹ V/m², Vzz comes out as −12.7 (asymmetry 0.26) at Pt. That isn't given as a value, since it's what is left of large parts that cancel, on which our codes have disagreed.", "By Löwdin's projections in the DFT code, Au's d orbitals hold 9.55 electrons, and dxy + dx²−y² − (dxz + dyz)/2 − dz² is 0.00, with z along the axis of Vzz. These counts move charge from anions to cations, so they compare only between sites with like neighbours, and to about 0.03 electron. A positive imbalance makes Vzz more positive, but uneven p orbitals, which aren't counted, often outweigh it.", "The gradient at Au is less sure than the known error says. Those of linear gold(I) were 11 to 38% too small, and those of square-planar gold(III) up to 1.9 mm/s off, most of all where the measured one is near zero.", "Where the asymmetry is near 1, Vzz's sign and axis say little.", "The remaining notes are on the crystal's structure and ground state.", "The magnetic order is undecided, since a rougher run with opposed spins, which are slight within the atomic spheres, ended near or below parallel spins and wasn't followed up. DFT often gives a metal weak moments that the real one lacks, so this one's may not be real."]}, "run_times": {"this_property": ["r²SCAN single point with electric field gradients (20 atoms, 336 k-points, spin-polarised): 14 min on 16 vCPUs (Intel Xeon).", "r²SCAN single point with electric field gradients on a coarser k-mesh as a check (20 atoms, 168 k-points, spin-polarised): 11 min on 16 vCPUs (Intel Xeon).", "r²SCAN single point (20 atoms, 168 k-points, spin-polarised): 4.9 min on 16 vCPUs (Intel Xeon).", "Together these used 7.9 vCPU-hours."]}}